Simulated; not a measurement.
{"formula": "La3Cu2AgIn3", "space_group": "P-62m", "property": "Bader charges", "method": {"name": "r²SCAN, with Bader's analysis of the density", "program": "our DFT code", "known_error": "In our tests on over 100 crystals, our DFT code's and VASP's mean charges of an element differed by 0.01 e in the median, and by about 0.3 e at most, in perchlorates, where our DFT code's match a calculation with all the electrons."}, "notes": ["A Bader charge is not an oxidation state: in a salt it's usually smaller, and in an alloy it also counts how the atoms share the space.", "Our own script averages the atoms' charges, and gives any maximum of the density on a bond between two like atoms of a non-metal or metalloid to those atoms.", "Electrons between the atoms, as in an electride, count as an atom's unless the density has a maximum there."], "values": {"mean_charges_e": {"La": 1.33, "Cu": -0.94, "Ag": -0.83, "In": -0.43}, "mean_basin_volumes_Å3": {"La": 24.2, "Cu": 22.2, "Ag": 23.0, "In": 26.4}}, "structure": {"cell": {"a": 7.614, "c": 4.361}, "sites": [["La", "3f", 0.4226, 0, 0], ["Cu", "2d", "1/3", "2/3", 0.5], ["Ag", "1a", 0, 0, 0], ["In", "3g", 0.7501, 0, 0.5]], "relaxed_in": "r²SCAN", "starting_structure": "a calculated one from the Open Quantum Materials Database"}, "ground_state": {"method": "r²SCAN", "program": "our DFT code", "energy_above_hull_meV_per_atom": 22, "magnetic_order": "none"}, "run_times": {"this_property": ["Our DFT code, r²SCAN single point with Bader charges (9 atoms, 588 k-points): 49 s on 4 vCPUs (AMD EPYC)."]}}